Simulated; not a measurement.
{"formula": "TaFeIr2", "space_group": "P4/mmm", "property": "phonon-limited electrical resistivity", "method": {"name": "An attempt at harmonic phonons and their coupling to each spin's electrons by linear response in PBEsol, without spin–orbit coupling, and then at the Boltzmann equation with the spins held as they came out, whose result our own script scales to the converged plasma energies", "program": "dft"}, "notes": ["Its metals are perfectly ordered here, and a real alloy of them may not be. The resistivity is the ordered model's. Scattering by disorder is left out, and can far outweigh the phonons', so the disordered alloy's may be many times higher.", "These numbers are for spins that are held in order, which can itself make directions differ. If the real crystal orders only below 300 K, or not at all, then at 300 K its current isn't polarised, and any disordered moments may scatter more than the phonons do.", "It's in PBEsol since we don't run r²SCAN's linear response on magnets.", "The remaining notes are on the crystal's structure and ground state.", "r²SCAN puts the magnetic metals Cr, Fe and Co too low in energy beside many of their compounds, so one that has been made can seem unstable, most of all where that element is among its competing phases.", "r²SCAN can give a metal moments that are too large, or that the real one lacks, and can choose the wrong order."], "caution": "Some of these results are doubtful; see the notes after them.", "values": {"resistivity_300K_microohm_cm": null}, "structure": {"cell": {"a": 3.955, "c": 3.686}, "sites": [["Ta", "1a", 0, 0, 0], ["Fe", "1c", 0.5, 0.5, 0], ["Ir", "2e", 0, 0.5, 0.5]], "relaxed_in": "r²SCAN", "starting_structure": "a calculated one from the Alexandria database"}, "ground_state": {"method": "r²SCAN", "program": "dft", "energy_above_hull_meV_per_atom": 18, "magnetic_order": "antiferromagnetic"}, "notes_on_the_results": {"notes": ["No value is given. PBEsol loses or turns 54% of its moments, so the response would be of another state than the ground state's. Either state may be the real one.", "The run's numbers follow all the same. They may be far off.", "The DFT code relaxed the crystal again in PBEsol, starting from the ground state's magnetic order, where its volume is 3.9% smaller and its cell's proportions change by 5%. The moments within its atoms' spheres are 54% below the ground state's. Linear response gave its harmonic phonons and their coupling to each spin's electrons, on a mesh that stands for a supercell 11 Å wide.", "With the spins held as they came out, the Boltzmann equation gives a perfect crystal 42.5 μΩ cm from phonons at 300 K, as the inverse of its mean conductivity. It is 41.9 in the plane of a and b, and 43.9 along c. The mean free path, weighted by the current, comes out at 4.30 nm, far over the 1.29 that λ_tr and the carriers' speeds give, so it isn't among the values. A few carriers with next to nowhere to scatter to probably swamp its mean, and may make the resistivity too low. The main carriers' path is so short that a real crystal's resistivity would begin to saturate.", "Carriers, in PBEsol: those of each spin have a plasma energy of 3.10 eV and 0.51 states per eV per atom, with λ = 1.61 and λ_tr = 1.03. λ_tr counts each collision by how much it turns the current.", "The two spins conduct alike along every direction, so the current isn't polarised.", "By Drude's formula, the resistivity is scaled from the plasma energies on the Fermi surface's mesh to the converged ones. On half as many points along each axis of that mesh, it differs by up to 6%. For a spin that carries much of the current, the density of states on the mesh for the Fermi surface is 5% above the converged one, so λ is probably about as much too high. The phonons' own mesh wasn't refined. The phonons were calculated directly at none of the wavevectors that would double the magnetic cell, so an instability there could be missed.", "Magnons and disorder of the spins are left out. They add to the resistivity and mix the two spins' currents, the more so the nearer the ordering temperature is, which isn't calculated here. Spin–orbit coupling, which mixes the spins, is left out too, and may matter with Ta and Ir."], "on_the_method": {"known_error": "It leaves out magnons and disorder of the spins, and in our tests it gave 0.24 to 0.79 times the measured resistivities of seven magnets that are ordered at 300 K, and Fe's current a polarisation of 21%, against 77% measured in a film (arXiv:2412.20531). Those runs had passed the checks that this one failed."}}, "run_times": {"this_property": ["PBEsol single point, 2 runs (8 atoms, spin-polarised): 4 s (72 k-points) and 14 s (784 k-points) on 4 vCPUs (AMD EPYC).", "PBEsol relaxation (8 atoms, 320 k-points, spin-polarised, 6 steps): 12 s on 4 vCPUs (AMD EPYC).", "PBEsol DFPT electron–phonon coupling with its ground state and Boltzmann resistivity (8 atoms, 9×9×9 k-mesh, 3×3×3 q-mesh, 22×22×22 fine k- and q-mesh, spin-polarised): 63 min on 60 vCPUs (Intel Xeon).", "Together these used 63 vCPU-hours."]}}